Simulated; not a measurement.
{"formula": "WRh2Zn", "space_group": "P4/mmm", "property": "orbital make-up of the electronic states", "method": {"name": "r²SCAN, with Löwdin's projections of the states", "program": "our DFT code", "known_error": "In our tests on 61 crystals, our DFT code and VASP agreed within 0.05 eV on a centre and 1 point on a share nine times in ten, but another choice of orbitals often changes a share by 10 to 60% of itself, and typically moves a centre by 0.1 eV, or by 0.3 for an early metal's d and 0.7 for a metal's p."}, "notes": ["Our DFT code projects the states on free atoms' orbitals, made orthogonal by Löwdin's method, and our own script averages over energy, so counts and shares are approximate.", "A shell's centre is the mean energy of the middle 80% of its filled states, over all its element's atoms, and its marks are the means around their 10% and 90% points. Its count includes its share of the bonds, so a formally empty shell has one too.", "In our tests against measurement (in arXiv:1505.05245 and arXiv:2007.11150), r²SCAN put the d states of Zn and Cd 1.6 to 3.2 eV too high.", "Energies are from the Fermi level, and states are counted down to −12 eV, or −17 for W 5d and Zn 3d. A shell may have gaps between its marks, so its centre is a mean and needn't be a level. Weight in a distant band can pull a mark far out, and the centre too.", "Densities of states are of both spins, and are converged to about 5%, except beside narrow peaks and in dips. Those at the Fermi level are averaged over about 0.1 eV, so beside a steep edge they take in its tail.", "The rest of the states lies in shells that aren't named, such as most elements' outer s, or in no orbital, as between the atoms. Most metals' empty p shells aren't projected on, so their neighbours' counts and shares take in part of that weight.", "These states are calculated without spin–orbit coupling, which would split W 5d."], "structure": {"cell": {"a": 2.813, "c": 7.073}, "sites": [["W", "1a", 0, 0, 0], ["Rh", "2h", 0.5, 0.5, 0.2568], ["Zn", "1b", 0, 0, 0.5]], "relaxed_in": "r²SCAN", "starting_structure": "a calculated one from the Alexandria database"}, "values": {"filled_shells": {"W 5d": {"electrons_per_atom": 4.8, "centre_eV": -3.01, "lower_mark_eV": -5.4, "upper_mark_eV": -0.6}, "Rh 4d": {"electrons_per_atom": 8.4, "centre_eV": -2.84, "lower_mark_eV": -5.2, "upper_mark_eV": -1.0}, "Zn 3d": {"electrons_per_atom": 10.0, "centre_eV": -7.09, "lower_mark_eV": -7.5, "upper_mark_eV": -6.1}}, "states_at_the_fermi_level_per_eV_per_atom": 0.49, "mean_states_per_eV_per_atom_in_ranges_from_the_fermi_level": {"−1.5 to 0 eV": 0.92, "−0.3 to 0 eV": 0.57, "0 to 0.3 eV": 0.41, "0 to 1.5 eV": 0.49}, "shares_at_the_fermi_level_percent": {"Rh 4d": 46, "W 5d": 37, "Zn 3d": 1, "the rest": 16}, "states_at_the_fermi_level_per_eV_per_atom_of_its_element": {"W 5d": 0.73, "Rh 4d": 0.45, "Zn 3d": 0.015}}, "ground_state": {"method": "r²SCAN", "program": "our DFT code", "energy_above_hull_meV_per_atom": 4, "magnetic_order": "none"}, "notes_on_the_results": {"notes": ["Within 1.5 eV of the Fermi level the density of states, per eV and atom and averaged over about 0.1 eV, is highest (1.24) at −1.35 eV. Within 1.5 eV of the Fermi level it is lowest (0.32) at +0.55 eV."]}, "run_times": {"this_property": ["Our DFT code, r²SCAN single point with density of states (4 atoms, 845 k-points, 5,290-point k-mesh for the density of states): 23 s on 4 vCPUs (AMD EPYC)."]}}